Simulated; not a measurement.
{"what": "The least recoil energy that knocks H off a surface, as in sputtering and in the ion step of plasma atomic layer etching", "surface": "Si(111), with one H on each top Si atom, then modified (added H: 4 in the cell, or 3.5 per nm²)", "kick": "It's given to the H atom, along the outward normal.", "series": "Other records change the material, its ending, the modifier, its coverage, the kicked atoms or the angle.", "method": "Born–Oppenheimer molecular dynamics in plane-wave PAW DFT, with r²SCAN in VASP, a cutoff of 400 eV and no dipole correction. It has a shifted 2×2 mesh, Gaussian smearing of 0.08 eV, whose free energy it follows, and the PAW files H and Si.", "search": "The kicked atoms are given one common velocity, and the rest start still, at 0 K. Velocity Verlet moves them on VASP's forces, with no thermostat and a time step that keeps each move under about 0.1 Å. As bonds stretch, the electrons are solved again from spin-polarised starts, and a lower state is taken. A trial near the threshold then goes back to about where that state became the lower. The energy that it still gains is added to the outward motion of the kicked atoms and their ligands. A trial ends once the leading atom has turned back, or has come clear, with whatever it carries, by 2.5 Å more than the covalent radii's sum and at least 4 Å, or by 0.8 Å less once it's over the whole slab and pulled by under 0.2 eV/Å. One that does neither in 1.6 ps or 700 steps, or that nears the slab's next image, counts as not leaving. One that is clear counts as leaving if it has energy to spare. That is its kinetic energy along the normal, less the binding that remains and the numerical drift of the total energy, of which a hot molecule, or one with atoms that weren't kicked, is charged only its rise's share. The binding comes from the slab and the fragment calculated apart, each neutral and as it stands. Kicks are tried until one that takes it off and one that doesn't lie within 6%. That assumes that a stronger kick never does less, which can fail where the atom runs into others or can take them with it. Where that seemed likely, a weaker kick was tried too.", "limits": "This is one site and one direction, and counts only the first flight. What leaves is taken to be neutral, and the electrons stay in their lowest state that was found. Their total spin is free to change, which a real flight may be too quick for, and would then cost more. There are no vibrations, which would spread the threshold, and no spin–orbit coupling, which would lower it for a heavy open-shell atom. It isn't the ion energy at which sputtering begins, since an ion passes on only part of its energy, and that has to be turned outwards.", "check_against_measurements": "Three thresholds in r²SCAN were checked against electron-beam damage. A threshold's largest part is the energy to free an atom, which was checked by 24 elements' cohesive energies, without zero-point or spin–orbit terms. In r²SCAN those are a mean of 0.36 eV (6%) off, and the differences between elements 0.51 eV (25%), of which 94% have the right sign. The three thresholds meet the marks that were set beforehand, but those differences miss theirs, of 20%, so a comparison between elemental solids is rough. Its bonds to other elements weren't checked.", "slab": "H₂₂Si₅₄, over 115 Å². The slab was cut from the bulk crystal, with 3 bilayers and an H-capped back. The lowest bilayer and its H are held. The modified layer is the lowest, in r²SCAN+rVV10 in our DFT code, of those that learned potentials proposed after 3,560 trial structures. A plasma leaves a layer that is less ordered, and often thicker. Its lattice is r²SCAN+rVV10's, from our DFT code. Its free atoms were relaxed in r²SCAN in VASP, to a largest force of 0.02 eV/Å.", "threshold_in_r²SCAN": {"eV": 4.0, "between_eV": [3.898, 4.112], "found": "as the middle of those two kicks, to within 2.7%", "the_H_leaves_just_above_it_as": "H", "ratio_to_the_frozen_removal_energy": 1.1}, "the_kicked_atoms": {"about": "In r²SCAN, before the kick. Bonds are judged by distance, up to 1.25 times the covalent radii's sum, but none is counted between a compound's cations, and only one for an H on a non-metal. Bader's charges scatter by about 0.1 e between like atoms, and divide a bond between the host's own atoms unreliably.", "kicked_mass_Da": 1.0, "depth_of_the_H_under_the_highest_atom_Å": 0.0, "bonds_to_the_rest_Å": {"H–Si": [1.48]}, "Bader_charges_e": {"the_kicked_H": -0.61, "mean_of_the_atoms_that_hold_it": {"Si": 1.36}}, "the_slab's_gap_on_these_k_points_eV": 1.55}, "frozen_removal_energy": {"about": "The energy to take the kicked atoms far away with every atom frozen, theirs and the slab's, as single points on the r²SCAN structure. The slab and the free atoms are each neutral, and each the lowest that a few starting spins led to. The other methods start from r²SCAN's electronic states, and only rVV10 has long-range dispersion. Nothing relaxes, so it's more than a desorption energy.", "eV": {"r²SCAN": 3.64, "r²SCAN+rVV10": 3.65, "PBEsol": 3.65, "RPBE": 3.48, "HSE06": 3.63}, "the_methods": "agree that it costs energy", "spread_eV": 0.17, "spread_%_of_r²SCAN's": 4.8, "moments_in_r²SCAN_μB": {"free H": 1, "the slab that is left": 1.0}}, "trials_in_r²SCAN": [{"kick_eV": 3.898, "outcome": "the H turned back", "after_fs": 59, "steps_calculated": 53, "highest_rise_Å": 2.47, "gained_by_changes_of_spin_state_eV": 0.03, "drift_of_the_total_energy_%_of_the_kick": -0.2}, {"kick_eV": 4.112, "outcome": "H leaves", "after_fs": 21, "steps_calculated": 34, "highest_rise_Å": 2.67, "kinetic_energy_along_the_normal_eV": 0.2, "binding_that_remains_eV": 0.07, "spare_eV": 0.13, "gained_by_changes_of_spin_state_eV": 0.04, "drift_of_the_total_energy_%_of_the_kick": -0.1}, {"kick_eV": 5.399, "outcome": "H leaves", "after_fs": 12, "steps_calculated": 30, "highest_rise_Å": 2.62, "kinetic_energy_along_the_normal_eV": 1.61, "binding_that_remains_eV": 0.08, "spare_eV": 1.54, "gained_by_changes_of_spin_state_eV": 0.02, "drift_of_the_total_energy_%_of_the_kick": 0.0}], "the_slowest_flight_that_left": {"about": "In r²SCAN, after the kick of 4.112 eV. The rise, the kinetic energy and the pull are along the normal, for the centre of mass of the kicked atoms with any ligands that hung on them, less any that have broken away. Their moment is that within the PAW spheres, which hold only part of it.", "columns": ["fs", "rise_Å", "kinetic_energy_eV", "the_cell's_potential_energy_eV", "pull_back_eV_per_Å", "moment_μB"], "rows": [[1.98, 0.54, 3.28, 0.81, 2.53, 0.0], [4.35, 1.06, 1.88, 2.1, 2.63, 0.0], [7.54, 1.55, 0.86, 2.99, 1.3, 0.28], [11.76, 2.0, 0.44, 3.39, 0.63, 0.34], [18.93, 2.55, 0.22, 3.65, 0.22, 0.37]], "hardest_pull_eV_per_Å": 2.74, "at_a_rise_of_Å": 0.8, "as_H_comes_clear": {"angle_from_the_normal_deg": 45, "kinetic_energy_of_its_sideways_motion_eV": 0.2, "kinetic_energy_of_the_slab_eV": 0.04, "largest_move_of_an_atom_of_the_slab_Å": 0.19}}, "least_energy_of_a_particle_that_could_give_the_kick": {"about": "By the kinematics of one elastic head-on collision, from the r²SCAN threshold. They hold only for one direct hit from behind the atom, as by an electron that has crossed a thin foil, and aren't thresholds for a plasma's ions.", "an_ion_eV": {"He": 6.23, "Ne": 22.1, "Ar": 41.7, "Kr": 85.3, "Xe": 132.0}, "an_electron_keV": 1.84}, "tests_of_the_method": {"The frozen removal energy in r²SCAN on a Γ-centred 3×3 mesh": {"eV": 3.64, "difference_eV": 0.0, "difference_%": 0.0}}, "structure": {"about": "In Å, with atoms counted from 0.", "cell": [[11.531, 0.0, 0.0], [-5.766, 9.986, 0.0], [0.0, 0.0, 24.8]], "symbols": ["Si", "Si", "Si", "Si", "Si", "Si", "Si", "Si", "Si", "Si", "Si", "Si", "Si", "Si", "Si", "Si", "Si", "Si", "H", "H", "H", "H", "H", "H", "H", "H", "H", "Si", "Si", "Si", "Si", "Si", "Si", "Si", "Si", "Si", "Si", "Si", "Si", "Si", "Si", "Si", "Si", "Si", "Si", "Si", "Si", "Si", "Si", "Si", "Si", "Si", "Si", "Si", "Si", "Si", "Si", "Si", "Si", "Si", "Si", "Si", "Si", "H", "H", "H", "H", "H", "H", "H", "H", "H", "H", "H", "H", "H"], "positions": [[1.922, 7.767, 3.496], [5.766, 1.11, 3.496], [3.844, 4.438, 3.496], [5.766, 7.767, 3.496], [9.609, 1.11, 3.496], [7.687, 4.438, 3.496], [-1.922, 7.767, 3.496], [1.922, 1.11, 3.496], [0.0, 4.438, 3.496], [0.0, 6.658, 4.28], [3.844, 0.0, 4.28], [1.922, 3.329, 4.28], [3.844, 6.658, 4.28], [7.687, 0.0, 4.28], [5.766, 3.329, 4.28], [-3.844, 6.658, 4.28], [0.0, 0.0, 4.28], [-1.922, 3.329, 4.28], [1.922, 7.767, 2.0], [5.766, 1.11, 2.0], [3.844, 4.438, 2.0], [5.766, 7.767, 2.0], [9.609, 1.11, 2.0], [7.687, 4.438, 2.0], [-1.922, 7.767, 2.0], [1.922, 1.11, 2.0], [0.0, 4.438, 2.0], [3.843, 6.644, 6.645], [7.689, 0.005, 6.631], [5.768, 3.335, 6.632], [-3.847, 6.665, 6.623], [-5.769, 9.991, 6.63], [-1.923, 3.314, 6.612], [0.002, 6.665, 6.623], [3.843, 0.017, 6.626], [1.917, 3.335, 6.632], [1.901, 5.548, 7.438], [-0.006, 8.885, 7.4], [3.843, 2.235, 7.423], [5.785, 5.548, 7.438], [3.843, 8.868, 7.407], [7.69, 2.228, 7.422], [-1.923, 5.533, 7.35], [-3.839, 8.884, 7.4], [-0.004, 2.228, 7.422], [5.828, 5.564, 9.796], [3.842, 8.855, 9.752], [7.703, 2.218, 9.773], [-1.923, 4.698, 11.89], [-3.859, 8.919, 9.741], [-0.017, 2.217, 9.774], [1.857, 5.565, 9.797], [0.013, 8.919, 9.74], [3.842, 2.257, 9.775], [3.843, 4.49, 10.519], [1.905, 7.787, 10.534], [5.774, 1.133, 10.507], [7.513, 4.28, 10.873], [5.78, 7.786, 10.534], [9.609, 1.072, 10.528], [0.173, 4.28, 10.873], [-1.923, 8.034, 10.669], [1.912, 1.132, 10.507], [1.903, 7.81, 12.027], [5.782, 7.81, 12.027], [9.608, 1.029, 12.018], [0.917, 3.883, 12.112], [-1.922, 8.335, 12.127], [-1.924, 5.469, 8.839], [5.785, 1.101, 11.999], [-1.923, 3.473, 12.753], [-1.921, 6.564, 10.5], [1.9, 1.1, 11.999], [6.768, 3.882, 12.112], [-1.922, 5.844, 12.832], [3.842, 4.488, 12.011]], "held_atoms": [0, 1, 2, 3, 4, 5, 6, 7, 8, 9, 10, 11, 12, 13, 14, 15, 16, 17, 18, 19, 20, 21, 22, 23, 24, 25, 26], "kicked_atoms": [74], "direction_of_the_kick": [0, 0, 1], "moves_of_over_0.2_Å_by_the_end_of_the_trial_at_4.112_eV": {"H 74": [0.0, -1.13, 2.67]}}, "run_times": ["r²SCAN relaxation in VASP (76 atoms): 238 s on 32 vCPUs (AMD EPYC).", "single point in VASP (r²SCAN), 6 runs (75 to 76 atoms): 59 to 456 s each on 32 vCPUs (AMD EPYC, Intel Xeon).", "single points of a free atom or molecule in VASP, in several spin states (r²SCAN) (1 atoms): 19 s on 16 vCPUs (Intel Xeon).", "a leg of a r²SCAN trajectory in VASP, 3 runs (76 atoms): 1,870 to 4,294 s each on 32 vCPUs (AMD EPYC).", "single points in VASP (r²SCAN, r²SCAN+rVV10, PBEsol, RPBE), 2 runs (75 to 76 atoms): 88 to 242 s each on 32 vCPUs (AMD EPYC, Intel Xeon).", "single points of a free atom or molecule in VASP, in several spin states (r²SCAN, r²SCAN+rVV10, PBEsol, RPBE) (1 atoms): 44 s on 16 vCPUs (Intel Xeon).", "r²SCAN single point in VASP, with Bader's charges by critic2 (76 atoms): 95 s on 32 vCPUs (AMD EPYC).", "single points in VASP (r²SCAN, HSE06), 2 runs (75 to 76 atoms): 474 to 1,442 s each on 32 vCPUs (AMD EPYC, Intel Xeon).", "single points of a free atom or molecule in VASP, in several spin states (r²SCAN, HSE06) (1 atoms): 64 s on 16 vCPUs (AMD EPYC)."]}